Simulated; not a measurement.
{"material": "amorphous SiO₂/largely crystalline HfO₂ with an oxide layer of 75% V and 25% Sn", "family": "dipole layers between amorphous silica and largely crystalline hafnia", "design": {"dopant": "Sn", "codopant": "V", "share": 75}, "added_cations_1e14_per_cm2": {"Sn": 1.81, "V": 5.44}, "method": "Learned potentials made this structure. NEP89 quenched the two films, and PET-MAD relaxed them, and then, with every mass set to 25 u, melted the middle of the stack at 5000 K, held it at 3200 K for 4.5 ps, cooled it to 1400 K in 9 ps and then to 100 K, and relaxed it. r²SCAN at 500 eV (PAW, Γ point, dipole correction) then relaxed it for up to 12 steps, towards 0.12 eV/Å. Atoms tagged 0 stayed where the potentials put them, and those tagged 2 moved as one body. The undoped stacks' and crystalline oxides' values were calculated beforehand in the DFT code, with the same PAW files. A threshold shift is the vacuum step of a blank, which is the same stack with a layer of HfO₂, less this stack's.", "check_against_measurements": "This method missed its check: for six elements, differences between mean shifts were 0.32 V off, where 0.25 was allowed and predicting no change gives 0.44. That supports a large change's direction, and not its size. The other quantities are unchecked. No measured shift was compared for Sn. No measured shift was compared for V.", "limits": "There is no silicon channel, gate metal or fixed charge, and the layer was put at the interface by hand. The potentials have no explicit long-range electrostatics. PET-MAD's energies favour large dipoles more than r²SCAN's do, so it probably exaggerates differences between layers. The slab's free faces can set its gap. The melt's height is fixed by an assumed volume for each oxide, which the added thickness mostly repeats.", "note": "This is one small glass. Its step scatters from glass to glass by 0.6 to 1.2 V, depending on the layer, so only the mean of many is a prediction. A state's shares are as the DFT code divides it among the atoms, and another division would give other shares.", "zero_of_the_shifts": "The blank only adds HfO₂ to HfO₂, which should shift nothing, yet its vacuum step lies 0.26 ± 0.05 V from that of the stack with no layer, for an unknown cause. So the zero of these shifts is unsure by about that much, and those from the blank were mostly more negative than the measured ones. This layer's mean shift is negative from the blank and positive from the stack with no layer, so the calculation doesn't show which way it moves a threshold.", "threshold_shift_of_all_cells_V": {"mean": -0.144, "standard_error": 0.078, "cells": 119, "mean_from_the_stack_with_no_layer": 0.134}, "r2SCAN": {"vacuum_step_hafnia_less_silica_eV": -1.306, "slab_gap_eV": 1.817, "highest_filled_state_shares": {"Si": 0.0, "O": 0.96, "Hf": 0.04, "V": 0.0, "Sn": 0.0}, "lowest_empty_state_shares": {"Si": 0.0, "O": 0.26, "Hf": 0.02, "V": 0.72, "Sn": 0.0}, "threshold_shift_V": -0.535, "largest_force_left_eV_per_angstrom": 0.101, "dopants": {"Sn": {"effective_coordination_number": 5.42, "oxygen_bond_angstrom": 2.082, "share_of_its_oxygens_on_Si": 0.09, "share_of_its_oxygens_on_Hf": 0.82}, "V": {"effective_coordination_number": 3.74, "oxygen_bond_angstrom": 1.711, "share_of_its_oxygens_on_Si": 0.2, "share_of_its_oxygens_on_Hf": 0.4}}, "Si_O_Si_bridges": 44, "oxygens_on_one_Si": 8, "O_O_bonds": 0}, "structure_from_the_learned_potentials": {"cell_angstrom": [10.5, 10.5, 30.0], "elements": "Si O O O O Si Si O O O Si O Si O O Si Si O Si Si O O O O O O O Si O O Si O O O O O O O Si O Si Si O O Si O Si O O O O Si O O O O Si O O O Si O O Si O O Si O O Si Si Si O O O O Hf O O Hf Hf O O O O O Hf O O O O O Hf O O O Hf O O O O O O Hf O O Hf Hf Hf O O O O O Hf O O Hf Hf Hf O O Hf O O Hf O O O O Hf Hf O O Hf O Hf O Hf Hf O Hf Hf O O V O O O O O O O O O V O V O O V Sn O O V O O O O V Sn", "tags": "111110100100100011010101010011010011110010011010100100100001111001011011112111211211121112121122212211112122121221111112222221212122112222122222111111111111111111111111111", "positions_angstrom": [[8.505, 4.964, 11.608], [1.603, 5.896, 16.481], [3.219, 8.746, 10.989], [9.988, 1.159, 13.234], [7.34, 5.379, 12.656], [1.683, 9.349, 5.974], [9.078, 7.082, 9.552], [3.358, 4.165, 8.57], [4.925, 0.256, 5.732], [8.481, 8.504, 9.996], [9.61, 0.079, 6.158], [5.833, 0.377, 8.198], [2.87, 2.092, 11.493], [0.012, 7.313, 8.85], [5.95, 8.423, 5.402], [5.747, 9.278, 8.468], [8.77, 2.858, 9.814], [3.705, 2.84, 12.675], [7.364, 8.308, 6.246], [3.24, 3.392, 14.154], [2.105, 6.207, 7.817], [3.442, 7.939, 20.516], [8.967, 1.576, 5.98], [1.434, 2.812, 11.367], [4.511, 8.769, 7.523], [5.975, 9.102, 10.088], [7.072, 8.589, 7.83], [4.584, 9.181, 5.929], [9.134, 1.663, 10.812], [2.62, 0.568, 11.953], [1.116, 0.447, 8.279], [6.092, 0.192, 14.597], [8.209, 4.13, 6.67], [3.106, 8.949, 5.251], [1.635, 3.249, 14.28], [2.323, 6.761, 12.382], [7.785, 3.914, 10.57], [7.907, 10.229, 11.846], [8.014, 2.541, 6.902], [8.266, 6.064, 8.571], [6.31, 6.655, 12.822], [0.682, 6.831, 7.446], [0.907, 7.991, 6.367], [0.842, 9.089, 12.075], [7.333, 8.962, 11.039], [1.533, 2.036, 8.264], [8.733, 1.057, 12.236], [8.243, 2.182, 8.474], [1.522, 5.167, 10.256], [2.145, 10.183, 7.286], [6.48, 2.259, 6.494], [1.989, 9.805, 11.166], [10.131, 0.107, 7.716], [10.202, 5.732, 6.79], [7.532, 1.925, 13.022], [7.892, 6.78, 6.077], [8.597, 5.654, 7.021], [3.987, 2.076, 7.304], [8.492, 9.428, 5.839], [9.112, 6.279, 10.925], [4.644, 5.98, 15.206], [3.67, 6.467, 9.913], [10.144, 3.666, 9.535], [5.31, 1.259, 6.936], [0.48, 10.253, 5.28], [3.536, 2.067, 10.0], [3.064, 2.584, 8.502], [1.335, 10.326, 9.764], [4.906, 6.712, 12.04], [2.675, 5.5, 9.137], [3.527, 7.188, 11.36], [0.542, 4.028, 10.85], [2.009, 5.357, 19.107], [1.282, 0.73, 15.595], [1.947, 9.303, 22.935], [3.402, 3.079, 17.787], [0.133, 2.13, 14.893], [5.374, 8.124, 18.969], [8.946, 9.303, 22.934], [5.434, 1.442, 20.615], [1.775, 6.72, 20.619], [3.698, 8.977, 24.748], [8.184, 6.264, 16.098], [2.372, 0.436, 18.784], [0.206, 7.931, 20.47], [1.943, 1.331, 22.734], [2.051, 1.274, 20.664], [0.111, 5.434, 21.113], [3.641, 5.476, 21.156], [5.446, 4.052, 22.934], [9.225, 3.157, 19.512], [8.947, 4.055, 22.937], [5.337, 6.883, 20.571], [5.356, 0.133, 19.086], [3.696, 1.284, 24.688], [0.196, 6.536, 24.699], [3.698, 10.416, 23.217], [7.212, 7.91, 20.762], [7.197, 6.535, 24.693], [1.948, 4.055, 22.932], [7.45, 5.38, 20.991], [7.128, 0.084, 21.089], [3.708, 0.089, 21.078], [7.24, 4.026, 19.549], [0.199, 3.725, 24.747], [8.538, 1.359, 15.351], [5.446, 7.831, 24.324], [0.196, 10.418, 23.218], [5.237, 3.262, 16.895], [7.195, 3.725, 24.749], [0.193, 0.54, 21.027], [0.196, 8.979, 24.747], [8.944, 1.331, 22.737], [5.576, 2.89, 18.958], [3.65, 4.124, 19.601], [10.226, 6.907, 13.425], [7.498, 3.994, 17.434], [8.863, 1.348, 20.518], [9.065, 6.845, 20.618], [8.946, 7.831, 24.325], [8.948, 6.582, 22.74], [3.698, 6.535, 24.696], [5.446, 2.58, 24.323], [5.444, 1.33, 22.738], [0.196, 1.285, 24.69], [0.41, 4.024, 18.654], [7.195, 8.976, 24.748], [6.645, 3.464, 15.035], [5.444, 6.578, 22.74], [9.57, 5.714, 18.615], [8.947, 2.58, 24.323], [1.946, 7.832, 24.328], [3.975, 10.417, 16.782], [8.396, 7.93, 18.584], [0.197, 5.17, 23.225], [5.448, 9.302, 22.932], [3.698, 5.169, 23.223], [7.197, 1.284, 24.695], [7.058, 9.397, 19.287], [7.197, 5.167, 23.222], [1.945, 6.582, 22.743], [1.947, 2.58, 24.32], [7.198, 10.418, 23.221], [3.696, 3.726, 24.748], [3.792, 2.628, 20.889], [7.879, 4.542, 15.863], [3.794, 4.92, 14.303], [9.311, 3.906, 15.389], [9.934, 4.27, 12.065], [3.92, 2.52, 15.394], [10.429, 7.82, 16.849], [7.087, 7.942, 12.265], [2.423, 8.13, 17.935], [5.914, 6.595, 14.387], [3.784, 7.231, 15.744], [1.061, 7.727, 13.227], [6.607, 9.366, 17.02], [9.181, 6.987, 17.414], [7.151, 2.585, 20.89], [8.457, 0.302, 18.953], [7.098, 1.69, 14.68], [2.401, 1.488, 17.002], [1.554, 2.989, 19.852], [0.708, 2.807, 17.105], [2.115, 7.411, 16.36], [5.238, 5.182, 16.477], [6.307, 1.528, 16.668], [5.418, 5.284, 19.355], [1.585, 8.223, 14.808], [5.647, 10.473, 16.308], [3.707, 9.328, 18.98]]}, "structure_after_r2SCAN": {"cell_angstrom": [10.5, 10.5, 30.0], "elements": "Si O O O O Si Si O O O Si O Si O O Si Si O Si Si O O O O O O O Si O O Si O O O O O O O Si O Si Si O O Si O Si O O O O Si O O O O Si O O O Si O O Si O O Si O O Si Si Si O O O O Hf O O Hf Hf O O O O O Hf O O O O O Hf O O O Hf O O O O O O Hf O O Hf Hf Hf O O O O O Hf O O Hf Hf Hf O O Hf O O Hf O O O O Hf Hf O O Hf O Hf O Hf Hf O Hf Hf O O V O O O O O O O O O V O V O O V Sn O O V O O O O V Sn", "tags": "111110100100100011010101010011010011110010011010100100100001111001011011112111211211121112121122212211112122121221111112222221212122112222122222111111111111111111111111111", "positions_angstrom": [[8.532, 4.937, 11.603], [1.612, 5.825, 16.351], [3.239, 8.737, 10.968], [9.987, 1.105, 13.204], [7.365, 5.352, 12.649], [1.683, 9.349, 5.974], [9.084, 7.066, 9.553], [3.358, 4.165, 8.57], [4.925, 0.256, 5.732], [8.477, 8.477, 10.005], [9.61, 0.079, 6.158], [5.833, 0.377, 8.198], [2.883, 2.056, 11.463], [0.012, 7.313, 8.85], [5.95, 8.423, 5.402], [5.747, 9.278, 8.468], [8.783, 2.836, 9.812], [3.72, 2.8, 12.639], [7.364, 8.308, 6.246], [3.223, 3.337, 14.11], [2.105, 6.207, 7.817], [3.358, 7.831, 20.419], [8.967, 1.576, 5.98], [1.456, 2.787, 11.316], [4.511, 8.769, 7.523], [5.967, 9.084, 10.088], [7.072, 8.589, 7.83], [4.584, 9.181, 5.929], [9.148, 1.625, 10.79], [2.619, 0.54, 11.94], [1.116, 0.447, 8.279], [6.078, 0.105, 14.517], [8.209, 4.13, 6.67], [3.106, 8.949, 5.251], [1.62, 3.191, 14.227], [2.356, 6.758, 12.373], [7.805, 3.886, 10.579], [7.897, 10.2, 11.84], [8.014, 2.541, 6.902], [8.266, 6.064, 8.571], [6.323, 6.614, 12.804], [0.682, 6.831, 7.446], [0.907, 7.991, 6.367], [0.844, 9.045, 12.031], [7.323, 8.936, 11.035], [1.533, 2.036, 8.264], [8.736, 1.02, 12.208], [8.243, 2.182, 8.474], [1.523, 5.171, 10.255], [2.145, 10.183, 7.286], [6.48, 2.259, 6.494], [1.997, 9.782, 11.143], [10.131, 0.107, 7.716], [10.202, 5.732, 6.79], [7.53, 1.89, 12.982], [7.892, 6.78, 6.077], [8.597, 5.654, 7.021], [3.987, 2.076, 7.304], [8.492, 9.428, 5.839], [9.138, 6.248, 10.916], [4.621, 5.914, 15.16], [3.685, 6.46, 9.898], [10.154, 3.648, 9.527], [5.31, 1.259, 6.936], [0.48, 10.253, 5.28], [3.558, 2.035, 9.978], [3.064, 2.584, 8.502], [1.342, 10.309, 9.754], [4.928, 6.683, 12.008], [2.675, 5.5, 9.137], [3.554, 7.181, 11.342], [0.558, 4.011, 10.834], [1.916, 5.254, 19.019], [1.275, 0.658, 15.515], [1.859, 9.209, 22.856], [3.354, 2.977, 17.724], [0.124, 2.074, 14.864], [5.299, 8.011, 18.889], [8.857, 9.209, 22.854], [5.359, 1.343, 20.535], [1.694, 6.615, 20.543], [3.609, 8.883, 24.669], [8.102, 6.164, 16.036], [2.315, 0.347, 18.7], [0.121, 7.818, 20.391], [1.855, 1.236, 22.654], [1.966, 1.168, 20.585], [0.027, 5.324, 21.022], [3.545, 5.38, 21.074], [5.358, 3.958, 22.854], [9.141, 3.031, 19.429], [8.859, 3.961, 22.858], [5.271, 6.762, 20.487], [5.286, 0.028, 19.002], [3.608, 1.19, 24.609], [0.107, 6.442, 24.619], [3.61, 10.322, 23.138], [7.125, 7.816, 20.694], [7.108, 6.441, 24.614], [1.859, 3.961, 22.853], [7.356, 5.287, 20.908], [7.044, -0.015, 21.003], [3.629, -0.018, 20.99], [7.174, 3.902, 19.496], [0.111, 3.631, 24.668], [8.515, 1.256, 15.304], [5.358, 7.737, 24.244], [0.107, 10.324, 23.139], [5.202, 3.175, 16.844], [7.107, 3.631, 24.67], [0.113, 0.434, 20.952], [0.107, 8.885, 24.668], [8.856, 1.237, 22.658], [5.528, 2.767, 18.891], [3.552, 4.023, 19.536], [10.24, 6.85, 13.35], [7.427, 3.88, 17.371], [8.785, 1.232, 20.441], [8.985, 6.744, 20.546], [8.857, 7.737, 24.245], [8.859, 6.488, 22.66], [3.61, 6.441, 24.616], [5.358, 2.486, 24.244], [5.356, 1.236, 22.658], [0.108, 1.191, 24.611], [0.324, 3.911, 18.6], [7.106, 8.882, 24.669], [6.612, 3.386, 14.976], [5.356, 6.484, 22.661], [9.497, 5.598, 18.523], [8.858, 2.486, 24.244], [1.857, 7.738, 24.248], [3.929, 10.322, 16.694], [8.328, 7.82, 18.53], [0.108, 5.076, 23.145], [5.359, 9.208, 22.852], [3.609, 5.075, 23.143], [7.109, 1.19, 24.615], [6.993, 9.292, 19.214], [7.109, 5.073, 23.143], [1.857, 6.488, 22.664], [1.858, 2.486, 24.24], [7.109, 10.324, 23.141], [3.608, 3.632, 24.668], [3.708, 2.513, 20.8], [7.836, 4.443, 15.811], [3.762, 4.87, 14.252], [9.294, 3.831, 15.378], [9.958, 4.239, 12.058], [3.894, 2.453, 15.339], [10.377, 7.681, 16.796], [7.091, 7.911, 12.263], [2.367, 8.064, 17.848], [5.9, 6.525, 14.357], [3.778, 7.192, 15.671], [1.063, 7.696, 13.184], [6.569, 9.267, 16.941], [9.107, 6.883, 17.349], [7.078, 2.483, 20.84], [8.404, 0.174, 18.878], [7.083, 1.597, 14.628], [2.386, 1.391, 16.926], [1.471, 2.889, 19.794], [0.668, 2.695, 17.052], [2.104, 7.345, 16.27], [5.185, 5.093, 16.428], [6.256, 1.429, 16.593], [5.328, 5.16, 19.287], [1.548, 8.215, 14.772], [5.606, 10.37, 16.225], [3.648, 9.234, 18.911]]}, "run_times": ["melt and quench of 2 cells with the learned potential PET-MAD, 64 runs (171 atoms): 2,137 to 6,844 s each on 4 vCPUs (AMD EPYC, Intel Xeon).", "r²SCAN relaxation, 128 runs (171 atoms): 112 to 1,856 s each on 16 vCPUs (AMD EPYC, Intel Xeon).", "HSE06 single point, 4 runs (171 atoms): 634 to 1,281 s each on 16 vCPUs (AMD EPYC, Intel Xeon)."]}